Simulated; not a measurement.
{"formula": "La3Rh7Pt2", "space_group": "R-3m", "property": "orbital make-up of the electronic states", "method": {"name": "r²SCAN, with Löwdin's projections of the states", "program": "our DFT code", "known_error": "In our tests on 61 crystals, our DFT code and VASP agreed within 0.05 eV on a centre and 1 point on a share nine times in ten, but another choice of orbitals often changes a share by 10 to 60% of itself, and typically moves a centre by 0.1 eV, or by 0.3 for an early metal's d and 0.7 for a metal's p."}, "notes": ["Our DFT code projects the states on free atoms' orbitals, made orthogonal by Löwdin's method, and our own script averages over energy, so counts and shares are approximate.", "A shell's centre is the mean energy of the middle 80% of its filled states, over all its element's atoms, and its marks are the means around their 10% and 90% points. Its count includes its share of the bonds, so a formally empty shell has one too.", "Energies are from the Fermi level, and states are counted down to −12 eV, or −17 for La 5d. A shell may have gaps between its marks, so its centre is a mean and needn't be a level. Weight in a distant band can pull a mark far out, and the centre too.", "Densities of states are of both spins, and are converged to about 5%, except beside narrow peaks and in dips. Those at the Fermi level are averaged over about 0.1 eV, so beside a steep edge they take in its tail.", "The rest of the states lies in shells that aren't named, such as most elements' outer s, or in no orbital, as between the atoms. Most metals' empty p shells aren't projected on, so their neighbours' counts and shares take in part of that weight.", "The d shell of La is wide enough to take in part of the neighbours' states, so its weight in the filled states and at the Fermi level can be too high.", "The f shell of La is empty in the free atom, so its count is mixed in from other states, and its weight in the filled states and at the Fermi level depends much on the projection.", "These states are calculated without spin–orbit coupling, which would split Pt 5d."], "structure": {"cell": {"a": 5.353, "c": 26.6}, "sites": [["La", "3a", 0, 0, 0], ["La", "6c", 0, 0, 0.1385], ["Rh", "3b", 0, 0, 0.5], ["Rh", "18h", 0.1665, 0.8335, 0.2511], ["Pt", "6c", 0, 0, 0.3328]], "relaxed_in": "r²SCAN", "starting_structure": "a calculated one from the Open Quantum Materials Database"}, "values": {"filled_shells": {"La 5d": {"electrons_per_atom": 2.1, "centre_eV": -2.56, "lower_mark_eV": -4.9, "upper_mark_eV": -0.7}, "La 4f": {"electrons_per_atom": 0.2, "centre_eV": -1.74, "lower_mark_eV": -3.9, "upper_mark_eV": -0.4}, "Rh 4d": {"electrons_per_atom": 8.2, "centre_eV": -2.3, "lower_mark_eV": -4.4, "upper_mark_eV": -0.6}, "Pt 5d": {"electrons_per_atom": 8.9, "centre_eV": -3.27, "lower_mark_eV": -5.0, "upper_mark_eV": -1.0}}, "states_at_the_fermi_level_per_eV_per_atom": 0.7, "mean_states_per_eV_per_atom_in_ranges_from_the_fermi_level": {"−1.5 to 0 eV": 1.48, "−0.3 to 0 eV": 0.99, "0 to 0.3 eV": 0.54, "0 to 1.5 eV": 0.57}, "shares_at_the_fermi_level_percent": {"Rh 4d": 68, "Pt 5d": 11, "La 5d": 9, "La 4f": 2, "the rest": 10}, "states_at_the_fermi_level_per_eV_per_atom_of_its_element": {"La 5d": 0.26, "La 4f": 0.05, "Rh 4d": 0.82, "Pt 5d": 0.46}}, "ground_state": {"method": "r²SCAN", "program": "our DFT code", "energy_above_hull_meV_per_atom": 23, "magnetic_order": "none"}, "notes_on_the_results": {"notes": ["Within 1.5 eV of the Fermi level the density of states, per eV and atom and averaged over about 0.1 eV, is highest (2.05) at −0.90 eV. Within 1.5 eV of the Fermi level it is lowest (0.36) at +1.45 eV."]}, "run_times": {"this_property": ["Our DFT code, r²SCAN single point with density of states (12 atoms, 8×8×8 k-mesh, 15×15×15 k-mesh for the density of states): 63 s on 16 vCPUs (AMD EPYC)."]}}